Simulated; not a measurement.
{"formula": "HfTiPd2Sn2", "space_group": "Pm", "property": "band gap", "method": {"name": "HSE06, without phonons or spin–orbit coupling, but for the values that name the coupling", "program": "dft", "known_error": "In our tests on nine compounds of Pd, Pt or Ir without moments, none an oxide, fluoride or chloride, HSE06 missed the measured gap by 0.3 eV on average, either way."}, "notes": ["The change that spin–orbit coupling makes to the gap is from HSE06 made self-consistent with it.", "Coordinates of k are in the reciprocal axes of the conventional cell."], "values": {"band_gap_eV": 0.65, "gap_type": "indirect, but nearly direct", "valence_top_at": "Γ", "conduction_bottom_at": "zone-boundary point k = (0, 0.5, 0.5)", "least_direct_gap_eV": 0.67, "least_direct_gap_at": "Γ", "band_gap_with_spin_orbit_eV": 0.64, "least_direct_gap_with_spin_orbit_eV": 0.66}, "structure": {"cell": {"a": 8.839, "b": 4.422, "c": 13.256, "beta": 109.47}, "sites": [["Hf", "1a", 0, 0, 0], ["Hf", "1a", 0.2501, 0, 0.4982], ["Hf", "1a", 0.501, 0, 0], ["Hf", "1b", 0.1241, 0.5, 0.748], ["Ti", "1a", 0.7483, 0, 0.4971], ["Ti", "1b", 0.3759, 0.5, 0.2499], ["Ti", "1b", 0.6243, 0.5, 0.7471], ["Ti", "1b", 0.8748, 0.5, 0.25], ["Pd", "1a", 0.1864, 0, 0.8739], ["Pd", "1a", 0.4391, 0, 0.3722], ["Pd", "1a", 0.6873, 0, 0.8714], ["Pd", "1a", 0.9342, 0, 0.373], ["Pd", "1b", 0.0632, 0.5, 0.1283], ["Pd", "1b", 0.3157, 0.5, 0.6237], ["Pd", "1b", 0.5658, 0.5, 0.1279], ["Pd", "1b", 0.8083, 0.5, 0.6211], ["Sn", "1a", 0.1255, 0, 0.2506], ["Sn", "1a", 0.3783, 0, 0.7488], ["Sn", "1a", 0.6261, 0, 0.2508], ["Sn", "1a", 0.8693, 0, 0.7449], ["Sn", "1b", 0.2517, 0.5, 0.0028], ["Sn", "1b", 0.5021, 0.5, 0.4963], ["Sn", "1b", 0.7501, 0.5, 0.9988], ["Sn", "1b", 0.9952, 0.5, 0.4968]], "relaxed_in": "r²SCAN", "starting_structure": "a calculated one from the Open Quantum Materials Database"}, "ground_state": {"method": "r²SCAN", "program": "dft", "energy_above_hull_meV_per_atom": 6, "band_gap_eV": 0.52, "band_gap_with_spin_orbit_eV": 0.49, "magnetic_order": "none"}, "run_times": {"this_property": ["HSE06 single point with band energies (24 atoms, 36 k-points, bands at 6 k-points): 66 s on 32 vCPUs (AMD EPYC).", "HSE06 single point with band energies (24 atoms, 12 k-points, bands at 1 k-point): 40 s on 16 vCPUs (AMD EPYC).", "HSE06+SOC single point with band energies (24 atoms, 12 k-points, bands at 1 k-point): 4.4 min on 32 vCPUs (AMD EPYC).", "Together these used 3.1 vCPU-hours."]}}